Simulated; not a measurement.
{"property": "core-level binding energies and their shifts (XPS)", "surface": "bare Cu(111)", "species": "Cl (chlorine atom), adsorbed whole. It is bonded to 3 Cu of the surface, in a hollow with no atom of the next layer beneath it.", "structure_from": "r²SCAN+rVV10 in our DFT code relaxed it, after a search with a learned potential. It's the lowest structure found in which the adsorbate stays whole, and its reactions, which may lead lower, weren't searched for. In that functional it lies at -3.59 eV from the clean slab and the free adsorbate.", "series": ["Core levels after adsorption of single atoms on bare Cu(111), changing the element", "Core levels after adsorption of Cl on the close-packed faces of bare metals, changing the metal", "Core levels after adsorption of Cl on bare Cu, changing the face", "Core levels after adsorption of Cl on the metals, nitrides and oxides that meet in selective deposition, changing the surface"], "slab": "The slab was cut from the bulk crystal, with 4 atomic layers. The lowest 2 are held at the bulk's places. Here its cell has 64 Cu and Cl in all, on 0.88 nm², which makes 1.14 of the added species per nm².", "definition": "A binding energy is the energy that takes one electron out of that atom's core shell, with the other electrons relaxed and the nuclei held, as in the main line of an X-ray photoelectron spectrum (XPS). It counts from the Fermi level. For a shift from a gas, the clean face's work function is added. A shift is this line less the other, so that a positive one is a higher binding energy. Its initial-state part is the change in the depth of the shell's Kohn–Sham level without a hole, and its final-state part is the rest, which is negative where the hole is better screened. Satellites, multiplets and vibrations are left out.", "method": "Plane-wave PAW DFT in VASP 6.6.1, in r²SCAN, RPBE and PBEsol, all on that one structure, with a cutoff of 450 eV, real-space projectors, Gaussian smearing of 0.15 eV, a shifted 4×4 mesh, and the Coulomb kernel cut off across the vacuum. The PAW files are Cu and Cl_GW. Each energy is the difference of two self-consistent total energies, with and without the hole (ΔSCF). The hole is spherical and has no spin, and the rest of the core is frozen. The runs have no spin. The electron goes to the Fermi level. Our own classical correction, for a charge and its mirror image with the calculated dipole, takes out the repulsion of the hole's periodic images. Charges are Bader's, from critic2, and count the hole's own. They're only a rough guide to a shift, since a hole makes its atom's basin swell, and the border between two atoms of one element moves easily. So a species' gain of Bader electrons overstates what the hole draws from the slab, most of all where its atom is bonded to the surface. A bond here is a distance within about 0.4 Å of the sum of two covalent radii.", "scale": "The calculation gives only differences, so each functional is made to match one measured line of each element, which no shift depends on: Cl 2p3/2 at 207.39 eV in HCl gas (as given by Beach, 1985); Cu 2p3/2 at 932.7 eV from the Fermi level in copper (as given by the X-Ray Data Booklet).", "known_errors": "Our lab check was on faces of metals, clean and with atoms or small molecules. r²SCAN missed 19 measured shifts of the substrate's own top atoms by 0.07 eV on average, or 20% of their mean size (RPBE by 0.06 eV and PBEsol by 0.06 eV), and by 0.1 at most, and had the right sign in 15 of the 15 of 0.2 eV or more. It missed 34 binding energies by 0.20 eV on average, or 0.05% (RPBE by 0.26 eV and PBEsol by 0.27 eV), and by 0.7 at most. In a change of those from one species or surface to another it missed by 0.29 eV, or 23% of the changes' mean size. That met our own marks. On the molecules by which we chose the PAW files, r²SCAN's shifts differed on average from those of all-electron PySCF, whose whole core relaxes, by 0.09 eV for Cl (3%; 7 molecules; 0.03 eV in the final-state part alone) and 0.09 eV for Cu (16%; 3 molecules; 0.10 eV in the final-state part alone). In tests on Al, Cu or Ru, a line moved by 0.02 eV on average and 0.07 at most with the holes twice as far apart, at the same coverage (6 holes, in PBEsol); by 0.01 eV on average and 0.02 at most with a finer k-mesh (6 holes, in PBEsol); by 0.04 eV on average and 0.14 at most with a cutoff of 600 eV and exact projectors (6 holes, in r²SCAN). At the top of a tall species the holes' distance moved one by 0.11 eV. No thicker slab of a metal was tested. No shift of a surface species from a free molecule was checked against measurements, and such a one also has the error of the face's vacuum level. The lines are for this coverage, and include the field of the species in the other cells. In three PBEsol tests outside metals, a quarter of the coverage moved a line by 0.14 to 0.37 eV, or 14 to 27% of the species' change to the vacuum level. A line also depends on its structure: bonds 0.02 Å shorter moved one molecule's Hf 4f by 0.22 eV.", "substrate": {"about": "Its own lines are of a hole in a supercell of 64 atoms of the bulk crystal, at the slab's calculated lattice. The scales' crystals have lattices of their own, so even a pure metal's line can differ a little from the one that sets its scale.", "binding_energy_eV": {"Cu 2p3/2": {"r²SCAN": 932.8, "RPBE": 932.81, "PBEsol": 932.81}}, "clean_face's_work_function_eV": {"r²SCAN": 4.85, "RPBE": 4.61, "PBEsol": 4.92}, "work_function_with_the_species_in_r²SCAN_eV": 4.95}, "lines": [{"line": "Cl 2p3/2", "atom": "Cl1", "which_is": "Cl, bonded to 3 Cu of the surface", "atoms_like_it_with_itself": 1, "bond_lengths_ang": {"surface Cu": [2.35, 2.36, 2.36]}, "height_over_the_clean_face's_outermost_heavy_atom_ang": 1.9, "binding_energy_eV": {"r²SCAN": 198.34, "RPBE": 198.41, "PBEsol": 198.41}, "shifts": [{"from": "free HCl's Cl bonded to H", "eV": {"r²SCAN": -4.2, "RPBE": -4.37, "PBEsol": -4.06}, "initial-state_part_in_r²SCAN_eV": 0.2, "final-state_part_in_r²SCAN_eV": -4.4}], "in_r²SCAN": {"bader_charge_without_and_with_the_hole_e": [-0.54, -0.04], "species'_gain_of_bader_electrons_with_the_hole": 0.49, "correction_for_the_hole's_images_already_included_eV": -0.02}}, {"line": "Cu 2p3/2", "atom": "Cu2", "which_is": "surface Cu bonded to 9 Cu, and to Cl of the species", "atoms_like_it_with_itself": 3, "bond_lengths_ang": {"Cu": "2.47 to 2.61", "species Cl": [2.36]}, "height_over_the_clean_face's_outermost_heavy_atom_ang": 0.0, "binding_energy_eV": {"r²SCAN": 932.57, "RPBE": 932.57, "PBEsol": 932.58}, "shifts": [{"from": "the substrate's own line", "eV": {"r²SCAN": -0.23, "RPBE": -0.24, "PBEsol": -0.23}, "initial-state_part_in_r²SCAN_eV": -0.33, "final-state_part_in_r²SCAN_eV": 0.1}], "in_r²SCAN": {"bader_charge_without_and_with_the_hole_e": [0.13, 0.63], "correction_for_the_hole's_images_already_included_eV": 0.0}}], "agreement_of_the_functionals": {"shifts_whose_sign_they_agree_on": 2, "shifts_whose_sign_they_disagree_on": 0, "their_mean_span": "0.16 eV, or 7% of the shifts' mean size"}, "clean_face's_top_atoms'_binding_energies_in_r²SCAN_eV": ["Cu bonded to 9 Cu, 0.0 Å deep: 932.48", "Cu bonded to 12 Cu, 2.0 Å deep: 932.77"], "structure": {"about": "In Å, with z along the outward normal. The atoms with lines are numbered, and the rest of the species and the slab's nearest atoms follow.", "cell_ang": [[10.07, 0.0, 0.0], [-5.035, 8.721, 0.0], [0.0, 0.0, 18.0]], "atoms": ["Cl1 0.00 0.00 0.00", "Cu2 -1.31 0.76 -1.81", "Cu -0.01 -1.50 -1.81", "Cu 1.29 0.76 -1.82", "Cu -2.50 1.44 -3.87", "Cu -3.80 0.74 -1.87", "Cu -2.54 2.93 -1.87", "Cu -1.25 -0.72 -3.87", "Cu 0.00 1.45 -3.88", "Cu -2.56 -1.47 -1.89", "Cu -0.01 2.95 -1.89", "Cu 2.54 -1.47 -1.89", "Cu -3.77 -0.72 -3.90", "Cu -1.26 3.63 -3.90"]}, "run_times": ["the ground state of a slab in VASP, in PBEsol and then RPBE and then r²SCAN (65 atoms): 1,824 s on 16 vCPUs (AMD EPYC).", "a core hole of a slab in VASP, in PBEsol and then RPBE and then r²SCAN, 2 runs (65 atoms): 1,770 to 1,910 s each on 16 vCPUs (AMD EPYC)."]}